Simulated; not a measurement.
{"formula": "C26H22MnN12", "space_group": "P-1", "property": "Bader charges", "method": {"name": "r²SCAN+rVV10, with Bader's analysis of the density", "program": "our DFT code", "known_error": "In our tests on over 100 crystals, our DFT code's and VASP's mean charges of an element differed by 0.01 e in the median, and by about 0.3 e at most, in perchlorates, where our DFT code's match a calculation with all the electrons."}, "notes": ["Sites are numbered by element in the order of the structure's list, and are given only where an element's atoms differ by 0.05 e or more.", "A Bader charge is not an oxidation state: in a salt it's usually smaller, and in an alloy it also counts how the atoms share the space.", "Our own script averages the atoms' charges, and gives any maximum of the density on a bond between two like atoms of a non-metal or metalloid to those atoms.", "The remaining notes are on the crystal's structure and ground state.", "r²SCAN makes azides too stable beside N₂. So an azide can seem stable though the real one would release energy by giving off N₂.", "Without a U, the gap in r²SCAN+rVV10 of a compound with moments on an open d shell can be several times too narrow.", "r²SCAN+rVV10 can choose the wrong magnetic order, or give one to a crystal that really has none."], "caution": "The crystal's structure or ground state is in some doubt; see the notes after the results.", "values": {"mean_charges_e": {"Mn": 1.53, "C": 0.24, "N": -0.81, "H": 0.09}, "charges_of_unlike_sites_e": {"C1": -0.03, "C2": 0.42, "C3": 1.09, "C4": -0.05, "C5": 0.37, "C6": -0.03, "C7": 0.0, "C8": 0.37, "C9": 0.54, "C10": 0.53, "C11": -0.03, "C12": -0.02, "C13": -0.03, "N1": -1.32, "N2": -0.38, "N3": -0.26, "N4": -1.35, "N5": -0.19, "N6": -1.35, "H1": 0.08, "H2": 0.16, "H3": 0.03, "H4": 0.09, "H5": 0.11, "H6": 0.07, "H7": 0.08, "H8": 0.06, "H9": 0.09, "H10": 0.09, "H11": 0.08}, "mean_basin_volumes_Å3": {"Mn": 10.4, "C": 10.5, "N": 13.9, "H": 6.1}}, "structure": {"cell": {"a": 8.062, "b": 8.506, "c": 10.467, "alpha": 65.87, "beta": 84.05, "gamma": 70.5}, "sites": [["Mn", "1a", 0, 0, 0], ["C", "2i", 0.1121, 0.2085, 0.6149], ["C", "2i", 0.129, 0.0243, 0.6808], ["C", "2i", 0.1259, 0.7571, 0.8205], ["C", "2i", 0.1649, 0.2721, 0.4777], ["C", "2i", 0.1949, 0.9107, 0.6074], ["C", "2i", 0.2308, 0.1571, 0.406], ["C", "2i", 0.2469, 0.9738, 0.47], ["C", "2i", 0.2458, 0.5745, 0.6775], ["C", "2i", 0.2964, 0.6178, 0.1527], ["C", "2i", 0.3605, 0.8475, 0.1765], ["C", "2i", 0.4259, 0.45, 0.7408], ["C", "2i", 0.4576, 0.4931, 0.2137], ["C", "2i", 0.4781, 0.2687, 0.7579], ["N", "2i", 0.0884, 0.9229, 0.8149], ["N", "2i", 0.1173, 0.2168, 0.921], ["N", "2i", 0.1782, 0.2753, 0.9832], ["N", "2i", 0.1897, 0.7414, 0.6997], ["N", "2i", 0.2383, 0.3345, 0.0429], ["N", "2i", 0.248, 0.7933, 0.1317], ["H", "2i", 0.0621, 0.2955, 0.6716], ["H", "2i", 0.1131, 0.64, 0.91], ["H", "2i", 0.1553, 0.4144, 0.4239], ["H", "2i", 0.1498, 0.5029, 0.7227], ["H", "2i", 0.2026, 0.5753, 0.1188], ["H", "2i", 0.2411, 0.6103, 0.5647], ["H", "2i", 0.2668, 0.2128, 0.2978], ["H", "2i", 0.2966, 0.885, 0.4147], ["H", "2i", 0.3195, 0.9901, 0.1587], ["H", "2i", 0.3918, 0.2167, 0.7254], ["H", "2i", 0.4905, 0.3546, 0.2225]], "relaxed_in": "r²SCAN+rVV10", "starting_structure": "a measured one from the Crystallography Open Database"}, "ground_state": {"method": "r²SCAN+rVV10", "program": "our DFT code", "energy_above_hull_meV_per_atom": 232, "magnetic_order": "ferromagnetic", "kind_of_order_is_decided_in_this_method": false}, "notes_on_the_results": {"notes": ["The basins leave out 5% of the cell, where the density is under 0.001 electrons per bohr³.", "The remaining notes are on the crystal's structure and ground state.", "Its volume ends 5% smaller than in the measured structure from which it began. The calculation leaves out thermal and zero-point expansion.", "The magnetic order is undecided, since the lowest states are too close to rank with confidence. The spins lie 8.1 Å or more apart and hardly couple, so they would be paramagnetic at all but the lowest temperatures."]}, "run_times": {"this_property": ["Our DFT code, r²SCAN+rVV10 single point with Bader charges (61 atoms, 80 k-points, spin-polarised): 2.4 min on 16 vCPUs (AMD EPYC)."]}}